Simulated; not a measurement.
{"formula": "K2PaBr2Cl4", "space_group": "I4/mmm", "property": "band gap", "method": {"name": "HSE06, without phonons or spin–orbit coupling", "program": "dft", "known_error": "We have no test on such magnets, and in our tests on four magnetic dioxides of actinides HSE06 missed the measured gap by 0.3 eV on average."}, "notes": ["Spin–orbit coupling, which is left out, splits a partly filled f shell, and may change this gap markedly.", "Coordinates of k are in the reciprocal axes of the conventional cell.", "The remaining notes are on the crystal's structure and ground state.", "Few compounds of Pa have been made, so a missing competing phase is likelier than usual.", "A partly filled 5f shell has several states in r²SCAN, and a calculation can end in one that is up to 0.1 eV per atom above the lowest, with another gap and another ranking of the magnetic orders.", "r²SCAN puts the filled 5f levels of protactinium too high and the empty ones too low, so the real gap may be much wider than r²SCAN's, as it was by 1.5 to 2 eV in our tests of three dioxides.", "r²SCAN+rVV10 can choose the wrong magnetic order, or give one to a crystal that really has none."], "caution": "The crystal's structure or ground state is in some doubt; see the notes after the results.", "structure": {"cell": {"a": 7.254, "c": 10.837}, "sites": [["K", "4d", 0, 0.5, 0.25], ["Pa", "2a", 0, 0, 0], ["Br", "4e", 0, 0, 0.2589], ["Cl", "8h", 0.2551, 0.2551, 0]], "relaxed_in": "r²SCAN+rVV10", "starting_structure": "a calculated one from the Alexandria database"}, "values": {"band_gap_eV": 3.33, "gap_type": "direct", "valence_top_at": "zone-boundary point k = (0.5, 0, 0.5)", "conduction_bottom_at": "zone-boundary point k = (0.5, 0, 0.5)", "least_direct_gap_eV": 3.33, "band_gap_with_spin_orbit_eV": null}, "ground_state": {"method": "r²SCAN+rVV10", "program": "dft", "energy_above_hull_meV_per_atom": 39, "band_gap_eV": 1.26, "band_gap_with_spin_orbit_eV": 1.08, "magnetic_order": "ferromagnetic", "kind_of_order_is_decided_in_this_method": false}, "notes_on_the_results": {"notes": ["Both edges belong to the majority spin.", "The valence bands are as high at the zone-boundary point k = (0.5, 0.5, 0), to within 0.01 eV.", "HSE06 with spin–orbit coupling isn't set up here for magnets. The change that the coupling makes in r²SCAN+rVV10 would leave a gap of 3.15 eV, but what it does to this partly filled shell there needn't hold in HSE06.", "The remaining notes are on the crystal's structure and ground state.", "The ground state's moments on protactinium are the spins alone, without the orbital moments that spin–orbit coupling brings. The real moments on protactinium, and their order, may be quite different, or they may vanish.", "The magnetic order is undecided, since the lowest states are too close to rank with confidence. The spins lie 7.3 Å or more apart and hardly couple, so they would be paramagnetic at all but the lowest temperatures.", "The gap depends on the order: in r²SCAN+rVV10 and on the same k-points, another state, with opposed spins and no net moment, has a gap that is 0.08 eV wider."]}, "run_times": {"this_property": ["HSE06 single point with band energies, 2 runs (9 atoms, 3×3×3 k-mesh, bands at 5 k-points, spin-polarised): 93 s to 1.8 min each on 16 vCPUs (Intel Xeon).", "PBEsol+U single point, 2 runs (9 atoms, 2×2×2 k-mesh, spin-polarised): 8 s each on 4 vCPUs (Intel Xeon).", "PBEsol+U search for the lowest filling of the orbitals (9 atoms, 2×2×2 k-mesh, spin-polarised, light settings): 6 s on 4 vCPUs (Intel Xeon).", "Together these used 55 vCPU-minutes."]}}